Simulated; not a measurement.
{"formula": "RbNa2BiI6", "space_group": "R3", "property": "orbital make-up of the electronic states", "method": {"name": "r²SCAN+rVV10, with Löwdin's projections of the states", "program": "our DFT code", "known_error": "In our tests on 61 crystals, our DFT code and VASP agreed within 0.05 eV on a centre and 1 point on a share nine times in ten, but another choice of orbitals often changes a share by 10 to 60% of itself, and typically moves a centre by 0.1 eV, or by 0.3 for an early metal's d and 0.7 for a metal's p."}, "notes": ["Our DFT code projects the states on free atoms' orbitals, made orthogonal by Löwdin's method, and our own script averages over energy, so counts and shares are approximate.", "A shell's centre is the mean energy of the middle 80% of its filled states, over all its element's atoms, and its marks are the means around their 10% and 90% points. Its count includes its share of the bonds, so a formally empty shell has one too.", "Energies are from the valence-band top, and states are counted down to −17 eV. A shell may have gaps between its marks, so its centre is a mean and needn't be a level. Weight in a distant band can pull a mark far out, and the centre too.", "The shares of the highest filled and the lowest empty state are means over any states that are degenerate with them. Those within 0.3 eV can differ, since a flatter band nearby can outweigh that state.", "The rest of the states lies in shells that aren't named, such as most elements' outer s, or in no orbital, as between the atoms. Most metals' empty p shells aren't projected on, so their neighbours' counts and shares take in part of that weight.", "These states are calculated without spin–orbit coupling, which would split Bi 6p, I 5p and Rb 4p.", "The remaining notes are on the crystal's structure and ground state.", "Without spin–orbit coupling, the gap in r²SCAN+rVV10 of a compound of Pb, Bi or Po can be far wider than the real one, as it is in PbTe and Bi₂Te₃.", "With spin–orbit coupling a gap in r²SCAN+rVV10 is usually too narrow, so it needn't be nearer the real one than the gap without."], "values": {"filled_shells": {"Rb 4p": {"electrons_per_atom": 6.0, "centre_eV": -9.74, "lower_mark_eV": -9.8, "upper_mark_eV": -9.7}, "Bi 6s": {"electrons_per_atom": 2.0, "centre_eV": -9.92, "lower_mark_eV": -12.2, "upper_mark_eV": -4.3}, "Bi 6p": {"electrons_per_atom": 2.3, "centre_eV": null, "lower_mark_eV": null, "upper_mark_eV": -2.2}, "I 5p": {"electrons_per_atom": 5.5, "centre_eV": -0.96, "lower_mark_eV": -2.5, "upper_mark_eV": -0.2}}, "shares_within_0.3_eV_of_the_valence_band_top_percent": {"I 5p": 97, "Bi 6s": 2, "the rest": 1}, "shares_within_0.3_eV_of_the_conduction_band_bottom_percent": {"Bi 6p": 56, "I 5p": 32, "the rest": 12}, "shares_of_the_highest_filled_state_percent": {"I 5p": 95, "Bi 6s": 4, "the rest": 1}, "shares_of_the_lowest_empty_state_percent": {"Bi 6p": 56, "I 5p": 30, "the rest": 14}}, "structure": {"cell": {"a": 8.099, "c": 22.166}, "sites": [["Rb", "3a", 0, 0, 0], ["Na", "3a", 0, 0, 0.1914], ["Na", "3a", 0, 0, 0.7105], ["Bi", "3a", 0, 0, 0.5231], ["I", "9b", 0.007, 0.3377, 0.1147], ["I", "9b", 0.0777, 0.7344, 0.2765]], "relaxed_in": "r²SCAN+rVV10", "starting_structure": "a calculated one from the Alexandria database"}, "ground_state": {"method": "r²SCAN+rVV10", "program": "our DFT code", "energy_above_hull_meV_per_atom": 42, "magnetic_order": "none"}, "notes_on_the_results": {"notes": ["Part of Bi 6p lies far down, among the s bands, which pull its lower mark down to −9.3 eV, and can pull its centre too, which comes out at −3.14 eV, so neither is given as a value.", "The highest energy at which Rb 4p holds most of the states is −9.70 eV, and the next band begins 0.25 eV above that."]}, "run_times": {"this_property": ["Our DFT code, r²SCAN+rVV10 single point with density of states (10 atoms, 4×4×4 k-mesh, 9×9×9 k-mesh for the density of states): 97 s on 16 vCPUs (Intel Xeon)."]}}